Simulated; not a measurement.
{"formula": "SnVS2", "space_group": "R-3m", "property": "optical response and colour of a metal", "method": {"name": "r²SCAN", "program": "dft", "known_error": "In our tests on 21 metals, its reflectance near 633 nm missed the measured one by 4 percentage points in the median, but by 19 to 28 in copper, TiN and AuAl₂, and in an earlier test by 38 in VN."}, "notes": ["The spectrum is that of independent particles, without local fields or spin–orbit coupling. The free electrons' damping isn't calculated, but taken as 0.1 eV. The transitions between bands are smeared by 0.1 eV, and their lifetimes, which would smooth peaks and dips, are left out.", "These are the figures of the magnetic order that is given, and can change much with that order. The plasma energy and colour can be far off if the moments are false. Its magnetic order, with its orbitals, has less symmetry than the structure, and so adds to any difference between polarisations. Domains, or warmth, would average that part out.", "The lowest plasmon is taken as the first energy at which ε₁ rises through zero with an ε₂ under 2, or under 5 if that zero is sharp. The strongest peak of energy loss can lie far higher. Over 8 eV ε₁ often grazes zero, so the plasmon can be many eV wide, and another zero could have counted. Its energy hasn't been tested against measurement.", "The remaining notes are on the crystal's structure and ground state.", "Without a U, r²SCAN can turn an insulating sulfide or selenide with moments into a metal, as r²SCAN did GaV₄S₈ in our tests, though most such metals had no gap in HSE06 either.", "r²SCAN can give a metal moments that are too large, or that the real one lacks, and can choose the wrong order."], "caution": "The crystal's structure or ground state is in some doubt; see the notes after the results.", "values": {"unscreened_plasma_energy_of_free_electrons_eV": 3.73, "polarisation_of_plasmon_and_onset": "across c", "lowest_plasmon_eV": 19.26, "interband_onset_eV": null, "reflectance_percent": {"450 nm": 38, "550 nm": 41, "633 nm": 46, "650 nm": 48}, "permittivity_at_633_nm": {"ε1": 0.72, "ε2": 6.9}, "interband_ε2": {"0.5 eV": 46, "0.75 eV": 42, "1 eV": 24, "1.25 eV": 12, "1.5 eV": 8.7, "2 eV": 6.8, "3 eV": 8.3, "5 eV": 9.1}, "colour_CIELAB": {"L*": 71, "a*": 2, "b*": 5, "C*": 5}, "sunlight_absorbed_by_an_opaque_piece_percent": 46, "daylight_through_a_10_nm_film_percent": 43, "width_of_hyperbolic_range_eV": null, "absorption_of_a_small_sphere_in_water_um2_per_um3": {"400 to 700 nm": 23, "700 to 1350 nm": 6.1}, "mean_interband_ε2_from_800_to_2500_nm": 25}, "structure": {"cell": {"a": 3.387, "c": 24.926}, "sites": [["Sn", "3a", 0, 0, 0], ["V", "3b", 0, 0, 0.5], ["S", "6c", 0, 0, 0.111]], "relaxed_in": "r²SCAN", "starting_structure": "a calculated one from the Alexandria database"}, "ground_state": {"method": "r²SCAN", "program": "dft", "energy_above_hull_meV_per_atom": 104, "magnetic_order": "antiferromagnetic"}, "notes_on_the_results": {"notes": ["A reflectance is a flat surface's at normal incidence, and the colour is that of its mirror reflection in daylight. They and ε are means over polarisations. The film is free-standing, and the sunlight is AM1.5G. The sphere is far smaller than the wavelength, and a value for a range is a mean over photon energy.", "The crystal is so anisotropic that the film is calculated from the whole tensor of ε, and not from its mean. The film's value is the daylight that passes through flat grains which are much wider than the wavelength, averaged over all their orientations, for unpolarised light that falls face on. A single crystal 10 nm thick would pass 39 to 47%, depending on its orientation. A film whose grains are far smaller than its thickness would pass 43%, by Bruggeman's effective medium. We haven't tested either model of the grains against a measured film, and grains of a size between them can give a value outside both.", "The free electrons' plasma energy is 3.73 eV (4.4 across c and 1.5 along c). The plasmon is given for light polarised across c, where the crystal conducts best. That polarisation's ε₁ first rises through zero at 2.61 eV, but with an ε₂ of 7.4 that is too damped to count as a plasmon. The lowest zero that is sharp, or has little loss, is the plasmon at 19.26 eV.", "Up to 8 eV, the mean ε₂ of the transitions between bands has a local peak of 11 at 4.3 eV. For light polarised across c, the ε₂ of the transitions between bands is already over 1 at 0.3 eV, the lowest energy that is looked at, so no onset is given. A clear window, in which it stays under 1 just above the plasmon, is looked for only where the plasmon lies under 5 eV.", "At 633 nm, by axis, ε is −4.2 + 7.4i across c and 11 + 5.9i along c. Depending on the polarisation, the reflectance runs from 32 to 57%, a contrast of 25 points.", "The absorption of a small sphere of it in water has no strong, clear peak between 0.5 and 5 eV, but rises to 64 μm² per μm³ by 5 eV. The sphere's plasmon needs ε₁ near −3.5 and a small ε₂.", "From 1.14 eV to 1.85 eV the crystal is hyperbolic: ε₁ is negative for one polarisation and positive for another, and in both larger in size than ε₂. The loss matters least at 1.34 eV, where ε is −21 + 14i across c and 11 + 6.6i along c. Its lower end is set by the positive ε₁, and just beyond it ε is 6.4 + 6.7i along c. Its upper end is set by the negative ε₁, and just beyond it ε is −7.2 + 7.2i across c.", "The order of its spins splits polarisations that the structure makes alike, so its contrast between polarisations and any hyperbolic range may owe something to that order, and aren't given as values.", "The remaining notes are on the crystal's structure and ground state.", "Another structure of this formula, one built by analogy with a form of SnTaS₂, in space group P6_3/mmc, lies 12 meV per atom below the crystal.", "In its magnetic order, a distortion strains the crystal by up to 1.5% and shifts atoms by up to 0.01 Å, which is averaged out in the structure that is given."]}, "run_times": {"this_property": ["r²SCAN single point with independent-particle optics (8 atoms, 1,600 k-points, 98 bands, k·p interpolation between the k-points, spin-polarised): 1.8 min on 16 vCPUs (AMD EPYC)."]}}